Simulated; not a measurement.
{"what": "Modifying a surface, as before an etch: O replaced by 2 F, on bare monoclinic WO₃(001)", "coverage": "1 exchange in the cell, which is 0.9 per nm², or 1/2 for each (1×1) cell of the unreconstructed face", "series": "The coverage changes, through 1, 2, 3, 4 and 6 in the cell.", "method": "Plane-wave PAW DFT in our DFT code, with a smooth cutoff centred on 570 eV, a Γ-centred 2×2 mesh, a dipole correction, and Gaussian smearing of 0.02 eV, extrapolated to zero. Slabs and gases were relaxed in r²SCAN+rVV10. RPBE, rev-vdW-DF2 and HSE06 are single points on the r²SCAN+rVV10 structures and lattice, and of those only rev-vdW-DF2 has dispersion. The cell keeps the untreated lattice, so a modified layer can be strained. Energies have no zero-point, thermal or spin–orbit terms, and none is a barrier. Each slab's energy had a search for lower electronic states, spin-polarised ones included (a lighter one in HSE06). Each gas is the lowest of a few shapes, in each functional's own lowest spin, which needn't be the measured ground state.", "starting_surface": "W₃₂O₉₆, over 108.5 Å². The slab was cut from the bulk crystal, with 4 layers of octahedra, of which the lowest 2 are held. Half of the outer W keep their upright O. Its back is bare and relaxed. The crystal's relaxed lattice is up to 2.5% from the measured one (Acta Cryst. B 25, 1420), and the slab's W planes lie 3 to 4% further apart than in that relaxed crystal.", "search": "Basin hopping with short anneals, on the learned potentials PET-MAD-XS and PET-MAD-S (1.6), which have no spin, tried 4,756 structures, with the added atoms on the surface, in its bonds and beneath it. The lowest structures with other added elements were also tried here, first on a learned potential. The surface's own atoms could move, but none was added or lost beyond the exchange, which fixes only the net composition. A structure didn't count if a molecule had come off, if two like added atoms had bonded, if one lay among the held atoms, or if it stood over 6 Å above the starting top. DFT calculated 16 of them and relaxed 15, with PET-MAD-S choosing the optimiser's steps. The lowest in this cell needn't be the real surface's form, nor one that it can reach.", "known_errors": "This surface's values haven't been checked against measurements. On elemental metals, r²SCAN+rVV10 overbound 14 measured adatoms by a mean 12% of their bonds (0.41 eV), and RPBE erred by 5%. Against nine measured enthalpies of reactions among main-group gases, the bare electronic energies were off by a mean 2% (0.16 eV) in r²SCAN+rVV10, 8% in RPBE, 5% in rev-vdW-DF2 and 2% in HSE06. Against four of tungsten's fluorides, which also lack spin–orbit coupling, r²SCAN+rVV10 overbound by a mean 7% (0.9 eV). Removal energies haven't been checked against measurements, and aren't etch rates. They can jump by several eV between coverages, with how well the hole heals. Of about 1,600 whose remaining atoms another calculation also reached, a fifth were over 10% lower with the rest in its lowest known form. RPBE's removal energies can be far below the others'. In one test each on Si, TiN and HfO₂, relaxing the slabs in RPBE at its own volume raised them by 1, 5 and 19% (up to 0.65 eV), which closed under a fifth of that difference. A second search, twice as hard and from another seed, ended over 0.05 eV a cell above or below the first in 3 of 78 plain overlayers, and in 33 of 76 rebuilt layers. Those 33 differed by a median 3% of the mean reaction energy (0.04 eV), and four by over 10%. On the same structures and one k-point, VASP differed from our DFT code by a mean 0.7% in both 173 reaction energies (0.01 eV) and 100 removal energies (0.03 eV). Lower structures can still have been missed. A rebuilt layer's shift of levels depends on the structure that its search ended in, which all the methods share. In 76 such layers a second search moved it by a mean 22% (0.24 eV) in r²SCAN+rVV10, and by up to 2 eV, with a change of sign. It moved 78 plain overlayers' shifts by a mean 4%, and seven of those by 0.05 to 0.5 eV.", "lowest_structure_in_r²SCAN+rVV10": "Back bonds broken in the cell, besides those of the atoms that were exchanged: 0. Added atoms that lie beneath a neighbour: 1.", "reaction_energies_eV (negative is downhill)": [{"reaction": "O(surface) + 2 HF(g) → 2 F(surface) + H₂O(g)", "mean_from_the_starting_surface": {"r²SCAN+rVV10": -0.96, "RPBE": -0.39, "rev-vdW-DF2": -0.73, "HSE06": -0.61}, "methods_on_its_sign": "they agree"}, {"reaction": "O(surface) + F₂(g) → 2 F(surface) + 1/2 O₂(g)", "mean_from_the_starting_surface": {"r²SCAN+rVV10": -4.1, "RPBE": -3.43, "rev-vdW-DF2": -3.73, "HSE06": -3.81}, "methods_on_its_sign": "they agree"}], "taking_off_an_atom": {"about": "The energy to take one atom of the surface into the gas, alone or with ligands from within 5 Å. PET-MAD-S ranked up to 12 unlike atoms that have enough within that reach, mostly with only their own and the nearest others, and DFT relaxed what the easiest of those left behind. That had no further search, so each value is an upper bound on its reaction's energy in this cell. A lone atom was taken from a modified site. Bonds and moves are net changes, since a like atom can drop into the hole. Only these products were tried.", "from_this_surface": [{"leaves_as": "WO₂F₂(g)", "its_unpaired_electrons_in_r²SCAN+rVV10": 0, "energy_eV": {"r²SCAN+rVV10": 4.69, "RPBE": 1.92, "rev-vdW-DF2": 3.99, "HSE06": 3.45}, "methods_on_the_sign": "they agree", "bonds_cut": {"W–O": 5, "W–F": 3}, "net_bonds_gained_by_the_rest": {"W–O": 1}, "its_ligands": "It had 2 of its 4 ligands, and took 2 from other atoms.", "atoms_tried": 5, "largest_move_of_the_rest_Å": 2.85}]}, "the_modified_layer": {"about": "All in r²SCAN+rVV10, as means over each group. For the surface's own atoms, two numbers are the values before and after the modification. Bonds are judged by distance. A back bond joins two of the starting surface's atoms, other than H and terminal groups, and counts as broken once it's 25% longer or another atom has gone into it. ICOHP (more negative for a stronger covalent bond, and not a bond energy) and the bond order ICOBI come from our DFT code's own, still provisional projection, and compare only between bonds of the same elements. Bader's charges are left out where their basins are in doubt. Löwdin's depend on the projection, and show only trends.", "added_atoms": [{"atoms": "1 F, bonded to 2 W, with at least one of those over 0.6 Å above it", "height_over_those_Å": 0.17, "Bader_charge_e": -0.72, "Löwdin_charge_e": -0.49, "F–W": {"length_Å": 2.142, "range_Å": [1.98, 2.31], "ICOHP_eV": -3.25, "ICOBI": 0.33}}, {"atoms": "1 F, bonded to 1 W", "height_over_those_Å": 1.81, "Bader_charge_e": -0.59, "Löwdin_charge_e": -0.36, "F–W": {"length_Å": 1.841, "ICOHP_eV": -6.99, "ICOBI": 0.83}}], "lowest_and_highest_added_atom_over_the_starting_top_Å": [-4.01, -0.25], "mean_distance_to_the_nearest_like_added_atom_Å": {"F": 3.81}, "the_surface's_atoms": [{"atoms": "1 W, bonded to 1 F of the added atoms", "rise_Å": 0.01, "Bader_charge_e": [3.17, 3.17], "change_of_Löwdin_charge_e": 0.03, "back_bonds_an_atom": {"before": 6.0, "kept": 5.0, "lost_in_the_exchange": 1.0}, "kept_back_bonds": {"to": "O", "length_Å": [1.872, 1.867], "ICOHP_eV": [-7.57, -7.64], "ICOBI": [0.978, 0.995]}}, {"atoms": "1 W, bonded to 2 F of the added atoms", "rise_Å": 0.35, "Bader_charge_e": [3.13, 3.3], "change_of_Löwdin_charge_e": 0.1, "back_bonds_an_atom": {"before": 5.0, "kept": 4.0, "lost_in_the_exchange": 1.0}, "kept_back_bonds": {"to": "O", "length_Å": [1.883, 1.875], "ICOHP_eV": [-7.07, -7.28], "ICOBI": [0.892, 0.931]}}], "broken_back_bonds_in_the_cell": 0}, "levels_eV": {"about": "The edges are the highest filled and lowest empty levels on the mesh, from the vacuum over the top face. The whole slab's are often states of its untreated back, so the upper half's take only levels with a third or more of their weight above about the starting slab's middle, and can jump by 1 eV or more as a level crosses that share. They are a thin slab's, which may be surface states, and aren't the bulk's ionisation energy or electron affinity.", "edges": {"r²SCAN+rVV10": {"before": {"whole_slab": [-8.25, -6.91], "upper_half": [-8.25, -6.83]}, "after": {"whole_slab": [-8.52, -7.18], "upper_half": [-8.52, -6.94]}}, "HSE06": {"before": {"whole_slab": [-9.0, -6.79], "upper_half": [-9.0, -6.71]}, "after": {"whole_slab": [-9.29, -7.08], "upper_half": [-9.29, -6.83]}}}, "rise_of_the_vacuum_level_over_the_held_atoms'_potential": {"r²SCAN+rVV10": 0.27, "RPBE": 0.26, "rev-vdW-DF2": 0.25, "HSE06": 0.29}}, "other_structures": {"others_that_r²SCAN+rVV10_relaxed_to_within_0.01_to_0.2_eV_a_cell": 3, "some_with_other_sites_or_bonds (which needn't be the next lowest)": [{"r²SCAN+rVV10_energy_above_this_one_eV_a_cell": 0.2, "added_atoms": "2 F bonded to 1 W. Broken bonds of the surface's own: 0."}]}, "structure": {"about": "Relaxed in r²SCAN+rVV10, in Cartesian Å, and without its 68 deepest atoms.", "cell": [[10.416, 0.0, 0.0], [-0.042, 10.416, 0.0], [0.0, 0.0, 35.0]], "added": ["F 4.31 6.46 17.59", "F 4.21 5.79 13.84"], "others": ["O 1.35 3.53 17.82", "O 6.83 3.17 17.81", "O 6.49 8.67 17.80", "O 1.69 8.31 17.78", "W 6.81 8.80 16.15", "W 1.60 3.57 16.15", "W 6.94 3.47 16.15", "O 8.04 4.98 16.15", "O 2.82 10.19 16.14", "W 1.70 8.69 16.13", "O 8.00 10.25 16.13", "O 0.13 9.86 16.06", "O 3.10 2.35 16.04", "O 8.29 7.56 16.04", "O 2.77 5.02 16.00", "O 5.38 4.64 15.96", "W 4.32 6.13 15.78", "O 8.35 2.31 15.67", "O 0.11 4.68 15.66", "O 5.33 9.91 15.66", "O 0.49 2.02 15.64", "O 5.67 2.06 15.57", "O 0.42 7.27 15.56", "O 5.72 7.27 15.53", "O 3.08 7.57 15.53", "W 9.53 0.82 15.42", "W 4.19 0.97 15.42", "W 9.38 6.17 15.42", "O 6.91 3.86 13.88", "O 1.93 3.57 13.86", "O 1.62 9.13 13.86", "O 7.17 8.85 13.86", "O 3.83 0.93 13.73", "O 9.01 6.13 13.73", "O 9.45 0.52 13.72", "O 5.32 7.65 12.21", "W 6.81 3.51 12.18", "W 1.53 3.62 12.18", "W 6.73 8.84 12.18", "W 1.58 8.73 12.17", "O 0.13 2.44 12.17", "O 2.75 7.31 12.14", "O 5.29 2.49 12.13", "O 0.07 7.70 12.12", "O 0.48 5.12 12.12", "O 5.67 10.34 12.11", "O 7.96 2.08 12.10", "O 5.72 5.10 11.67", "O 7.91 7.34 11.61", "O 3.07 4.74 11.60", "O 0.51 10.29 11.60", "O 3.09 9.88 11.60", "O 2.72 2.14 11.60", "O 8.31 4.67 11.60", "W 4.23 6.15 11.56", "W 4.14 0.99 11.55", "W 9.33 6.19 11.55", "W 9.46 0.92 11.55", "O 8.25 9.92 11.53"]}, "run_times": ["r²SCAN+rVV10 relaxation of the starting surface in our DFT code, with other functionals' single points (128 atoms): 674 s on 16 vCPUs (AMD EPYC).", "r²SCAN+rVV10 relaxations of a gas in our DFT code, with other functionals' single points, 5 runs (2 to 5 atoms): 143 to 1,851 s each on 8 vCPUs (AMD EPYC, Intel Xeon).", "relaxations with the treatment undone, on the learned potential PET-MAD-S (1.6): 122 s on 16 vCPUs (Intel Xeon 6975P-C).", "HSE06 single points in our DFT code, from r²SCAN+rVV10's states, 2 runs (128 to 129 atoms): 51 to 90 s each on one H100.", "basin hopping on the learned potentials PET-MAD-XS and PET-MAD-S (1.6), 2 runs (129 atoms): 1,769 to 1,821 s each on 16 vCPUs (AMD EPYC).", "r²SCAN+rVV10 relaxations of a coverage's candidates in our DFT code, with other functionals' single points (129 atoms): 6,900 s on 16 vCPUs (Intel Xeon).", "relaxations with a learned potential, and not DFT, 2 runs (129 atoms): 2 to 3 s each on one shared H100.", "r²SCAN+rVV10 relaxations of the surfaces that products leave behind, in our DFT code, with other functionals' single points (124 atoms): 1,298 s on 16 vCPUs (AMD EPYC 9755)."]}